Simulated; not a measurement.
{"property": "cleavage", "host": "IrSi", "host_structure": "MnP-type", "plane": "(0 1 0)", "series": ["The cleavage of MnP-type IrSi", "The cleavage of MnP-type crystals on (0 1 0)"], "definition": "The work of separation is the energy to part the crystal at a cut, per unit area, and so is the sum of the two new faces' energies. The rigid one moves the two sides apart with no atom relaxed, and the traction is its slope with the opening. The cut is the one with the lowest relaxed work that was found in the plane's own cell, and the lowest work also counts any wider cell that was searched. Griffith's toughness is the stress intensity at which a sharp mode-I crack on this plane releases the lowest work, by anisotropic elasticity in plane strain. It is given as a range over the directions of the crack's front. It leaves out lattice trapping and plastic flow, so a ductile metal's real toughness is far higher. The z axis is the plane's normal, so a slab's upper face is (0 1 0).", "method": "r²SCAN in VASP 6.6.1 (a patched build), on 40 atoms that are 16.3 Å thick, in a cell of 5.54 × 6.27 Å, with about 12.5 Å of vacuum once they're apart. The learned potential PET-MAD ranked 14 cuts of the plane's own cell, and searched the lowest for other forms, in 122 relaxations from shakes and bursts of heat. No wider cell was searched. r²SCAN then relaxed the starts that are listed, and every value and structure here is DFT's. No atom was added or removed, and a reconstruction of a longer period would be missed. Proposed forms in which a layer peels off were left out, since in a metastable crystal they begin another phase. So were clean faces on which the search's heat or hard shakes had put an atom on another element's site, or sunk one metal below another, which takes diffusion. The slab's middle, with 8 of its atoms, was held as in the crystal. The rest was relaxed on 16 k-points, and the energy is on 48 k-points, with Methfessel–Paxton smearing of 0.2 eV and, where its faces differ, a dipole correction. A relaxation had that only if the slab has a gap and its two vacuum levels differ by over 1 eV. The closed cell has the same points in the plane, and its cut was opened by lengthening its third vector, with fewer points along that as it opens, which can move the curve's tail by up to 3% of the work. All values are from plane waves to 600 eV and the PAW datasets Ir_sv_GW and Si. Stresses were corrected for the basis's Pulay stress. Moments, parallel on each face, were tried on any d elements among the atoms that lose bonds. A magnetic state is given if it's over 4 meV lower, so where moments are just setting in, a traction can be too high by a few per cent of the peak. PBEsol, RPBE and r²SCAN+rVV10 repeated the key energies, and the traction at r²SCAN's peak, as single points on its structures, strained to their own lattices, but for r²SCAN+rVV10, which is on r²SCAN's. The other functionals had the starting moments of r²SCAN's magnetic states, and tried no others. Bader's charges are from critic2. Neighbours are listed out to 2.93 Å, or to 1.22 times the nearest one's distance if that is more, and gaps are those on the k-mesh. There is no spin–orbit coupling, zero-point motion or temperature.", "known_errors": "The main method missed its check against published measurements, most of them taken from abstracts or at second hand: Griffith's toughness was off by 64% (1.3 MPa√m) at the median of 12 measured planes of metallic crystals, and too low in 9, as plastic flow adds to the real one, and the order was right in 60% of the pairs whose measurements differ by over 30%. The plane of lowest toughness was one that is seen to cleave most readily in 36 of 47 crystals. In a sample of planes, a finer k-mesh or a thicker slab moved the work by under 1%, but by 3% where a face reconstructs deeply. Single points in a second code, our DFT code, on the same structures gave most works within 2%, and all within about 4%. With dispersion a slab still attracts its images: twice the vacuum raised such functionals' works by up to 0.013 J/m², which is 3% of a layered crystal's. A harder search of the wider cells was then added wherever a wider form competes, except in metallic elements, but such a plane may have a still lower one. The traction is that of the cut of the lowest rigid work, and on the learned potential another cut's peak is over 10% lower in 4% of planes.", "doubts": ["Some of these results are doubtful; see the notes after them."], "rigid_work_of_separation_J_per_m2": {"r2SCAN": 4.67, "PBEsol": 4.84, "RPBE": 3.87, "r2SCAN+rVV10": 5.3}, "relaxed_work_of_separation_J_per_m2": {"r2SCAN": 4.13, "PBEsol": 4.34, "RPBE": 3.4, "r2SCAN+rVV10": 4.76}, "agreement_on_the_lowest_work": "The methods span 1.36 J/m², or 33% of their mean size.", "peak_traction_GPa": {"r2SCAN": 29.9, "PBEsol": 30.7, "RPBE": 26.5, "r2SCAN+rVV10": 31.4}, "agreement_on_the_traction": "The methods span 4.9 GPa, or 17% of their mean size.", "opening_at_the_peak_r2SCAN_ang": 0.7, "Griffith_toughness_r2SCAN_MPa_sqrt_m": [0.91, 0.97], "stiffness_along_the_normal_r2SCAN_GPa": 228, "cut": {"bonds_broken_in_the_cell": "4 Ir–Si of 2.40 Å, 4 Ir–Si of 2.55 Å, 2 Si–Si of 2.70 Å", "outermost_atoms": "2 Ir + 2 Si on both faces", "gap_between_its_atomic_planes_ang": 1.63, "bonds_broken_per_nm2": 28.8, "rigid_work_per_broken_bond_r2SCAN_eV": 1.01}, "perfect_crystal_r2SCAN": {"space_group": "Pnma (62)", "conventional_cell_to_which_the_indices_refer": {"a_ang": 5.541, "b_ang": 3.25, "c_ang": 6.27}, "atoms": [{"element": "Ir", "neighbours_ang": "2 Si at 2.403, 2 Si at 2.450, 2 Si at 2.554, 2 Ir at 2.826", "bader_charge_e": -1.32}, {"element": "Si", "neighbours_ang": "2 Ir at 2.403, 2 Ir at 2.450, 2 Ir at 2.554, 2 Si at 2.704", "bader_charge_e": 1.32}]}, "rigid_opening_r2SCAN": {"columns": ["opening_ang", "energy_J_per_m2", "traction_GPa", "largest_moment_muB"], "rows": ["0 | 0.0 | -0.27 | –", "0.15 | 0.103 | 12.9 | –", "0.3 | 0.364 | 21.5 | –", "0.45 | 0.73 | 26.8 | –", "0.6 | 1.156 | 29.4 | –", "0.7 | 1.454 | 29.9 | –", "0.8 | 1.753 | 29.5 | –", "1.05 | 2.458 | 26.4 | –", "1.4 | 3.266 | 19.6 | –", "1.9 | 4.003 | 10.2 | –", "2.6 | 4.491 | 2.86 | 0.19", "3.6 | 4.633 | 0.58 | 0.24", "apart | 4.674 | – | 0.25"]}, "starts_on_the_coarser_mesh_r2SCAN": [{"start": "the rigid cut", "work_J_per_m2": 4.13, "ended": "as the one given"}, {"start": "the rigid cut", "cut": {"bonds_broken_in_the_cell": "4 Ir–Si of 2.40 Å, 2 Ir–Si of 2.44 Å, 4 Ir–Si of 2.55 Å, 2 Si–Si of 2.70 Å, 2 Ir–Ir of 2.83 Å", "outermost_atoms": "1 Ir + 1 Si on both faces", "shape": "it shares one atomic plane's atoms between the sides"}, "work_J_per_m2": 4.63}, {"start": "the rigid cut", "cut": {"bonds_broken_in_the_cell": "4 Ir–Si of 2.40 Å, 2 Ir–Si of 2.45 Å, 4 Ir–Si of 2.55 Å, 2 Si–Si of 2.70 Å, 2 Ir–Ir of 2.83 Å", "outermost_atoms": "1 Ir + 1 Si on both faces", "shape": "it shares one atomic plane's atoms between the sides"}, "work_J_per_m2": 4.95}, {"start": "the potential's lowest", "cut": {"bonds_broken_in_the_cell": "4 Ir–Si of 2.40 Å, 2 Ir–Si of 2.44 Å, 4 Ir–Si of 2.55 Å, 2 Si–Si of 2.70 Å, 2 Ir–Ir of 2.83 Å", "outermost_atoms": "1 Ir + 1 Si on both faces", "shape": "it shares one atomic plane's atoms between the sides"}, "work_J_per_m2": 4.83}, {"start": "the potential's lowest", "cut": {"bonds_broken_in_the_cell": "4 Ir–Si of 2.40 Å, 2 Ir–Si of 2.44 Å, 4 Ir–Si of 2.55 Å, 2 Si–Si of 2.70 Å, 2 Ir–Ir of 2.83 Å", "outermost_atoms": "1 Ir + 1 Si on both faces", "shape": "it shares one atomic plane's atoms between the sides"}, "work_J_per_m2": 4.83}, {"start": "a shake of the best", "work_J_per_m2": 4.13}], "relaxed_slab_r2SCAN": {"work_function_eV": 4.95, "outermost_atoms_of_either_face": [{"element": "Si", "depth_ang": 0.0, "moved_outwards_ang": -0.1, "moved_sideways_ang": 0.14, "neighbours_ang": "1 Ir at 2.310, 1 Ir at 2.357, 1 Ir at 2.398, 1 Ir at 2.472, 1 Si at 2.641", "bader_charge_e": 1.18}, {"element": "Ir", "depth_ang": 0.1, "moved_outwards_ang": -0.19, "moved_sideways_ang": 0.1, "neighbours_ang": "1 Si at 2.310, 1 Si at 2.321, 1 Si at 2.373, 1 Si at 2.398, 2 Ir at 2.825, 1 Ir at 2.927", "bader_charge_e": -1.31}, {"element": "Ir", "depth_ang": 1.42, "moved_outwards_ang": 0.11, "moved_sideways_ang": 0.03, "neighbours_ang": "1 Si at 2.357, 1 Si at 2.431, 2 Si at 2.454, 1 Si at 2.472, 1 Si at 2.625, 2 Ir at 2.816, 1 Ir at 2.927", "bader_charge_e": -1.39}, {"element": "Si", "depth_ang": 1.53, "moved_outwards_ang": 0.0, "moved_sideways_ang": 0.01, "neighbours_ang": "1 Ir at 2.321, 1 Ir at 2.373, 2 Ir at 2.430, 1 Ir at 2.454, 1 Ir at 2.550, 1 Si at 2.641, 1 Si at 2.713", "bader_charge_e": 1.58}], "structure": {"cell_ang": [[5.541, 0.0, 0.0], [0.0, 6.27, 0.0], [0.0, 0.0, 27.1]], "atoms_ang": ["Ir -0.104 1.292 6.442", "Ir -2.875 1.843 6.442", "Si -1.051 3.397 6.346", "Si -3.821 6.009 6.346", "Ir -2.775 4.450 7.770", "Ir -5.546 4.956 7.770", "Si -1.768 0.390 7.873", "Si -4.538 2.746 7.873", "Ir -0.023 1.273 9.510", "Ir -2.794 1.862 9.510", "Si -1.021 3.538 9.496", "Si -3.791 5.867 9.496", "Ir -2.778 4.427 11.111", "Ir -5.548 4.978 11.111", "Si -1.774 0.396 11.122", "Si -4.545 2.740 11.122", "Ir -0.008 1.288 12.751", "Ir -2.779 1.847 12.751", "Si -1.006 3.531 12.751", "Si -3.776 5.875 12.751", "Ir -2.762 4.423 14.376", "Ir -5.533 4.983 14.376", "Si -1.765 0.396 14.376", "Si -4.535 2.740 14.376", "Ir 0.007 1.292 16.016", "Ir -2.763 1.843 16.016", "Si -0.996 3.531 16.005", "Si -3.767 5.875 16.005", "Ir -2.747 4.409 17.617", "Ir -5.518 4.997 17.617", "Si -1.750 0.403 17.631", "Si -4.520 2.732 17.631", "Ir 0.005 1.314 19.357", "Ir -2.766 1.821 19.357", "Si -1.003 3.525 19.254", "Si -3.773 5.881 19.254", "Ir -2.666 4.427 20.685", "Ir -5.437 4.979 20.685", "Si -1.720 0.261 20.781", "Si -4.490 2.874 20.781"]}}, "notes_on_the_results": {"doubts": ["From either of two starts, a single point for PBEsol's value kept under half the moments of the state that it repeats, so it may be another magnetic state's.", "From either of two starts, a single point for RPBE's value kept under half the moments of the state that it repeats, so it may be another magnetic state's.", "r²SCAN gave the host's atoms at the faces moments of up to 0.25 μB, though the crystal isn't a magnet. It tends to overstate metals' magnetism."]}, "run_times": ["r²SCAN relaxation of the crystal, in VASP (8 atoms): 1,278 s on 32 vCPUs (AMD EPYC).", "a search of cuts and their faces on the learned potential PET-MAD (40 atoms): 587 s on 16 vCPUs (Intel Xeon).", "r²SCAN relaxation of a slab, in VASP, 5 runs (40 atoms): 1,537 to 2,286 s each on 32 vCPUs (AMD EPYC, Intel Xeon).", "r²SCAN trial of moments, in VASP (40 atoms): 1,426 s on 32 vCPUs (Intel Xeon).", "r²SCAN relaxation of a slab, from a shake, in VASP (40 atoms): 1,453 s on 32 vCPUs (AMD EPYC).", "r²SCAN single point of a slab, in VASP, 5 runs (40 atoms): 389 to 2,685 s each on 32 vCPUs (AMD EPYC).", "r²SCAN single point of the closed cell, in VASP (40 atoms): 1,214 s on 32 vCPUs (AMD EPYC).", "r²SCAN single point of a partly opened cut, in VASP, 11 runs (40 atoms): 689 to 4,867 s each on 32 vCPUs (AMD EPYC, Intel Xeon).", "PBEsol relaxation of the crystal, in VASP (8 atoms): 227 s on 32 vCPUs (AMD EPYC).", "PBEsol single point of the closed cell, in VASP (40 atoms): 457 s on 32 vCPUs (Intel Xeon).", "PBEsol single point of a slab, in VASP, 3 runs (40 atoms): 729 to 2,042 s each on 32 vCPUs (AMD EPYC, Intel Xeon).", "PBEsol single point of a partly opened cut, in VASP (40 atoms): 534 s on 32 vCPUs (AMD EPYC).", "RPBE relaxation of the crystal, in VASP (8 atoms): 196 s on 32 vCPUs (AMD EPYC).", "RPBE single point of the closed cell, in VASP (40 atoms): 495 s on 32 vCPUs (Intel Xeon).", "RPBE single point of a slab, in VASP, 3 runs (40 atoms): 1,122 to 2,116 s each on 32 vCPUs (AMD EPYC, Intel Xeon).", "RPBE single point of a partly opened cut, in VASP (40 atoms): 652 s on 32 vCPUs (AMD EPYC).", "r²SCAN+rVV10 single point of the closed cell, in VASP (40 atoms): 970 s on 32 vCPUs (AMD EPYC).", "r²SCAN+rVV10 single point of a slab, in VASP, 2 runs (40 atoms): 1,725 to 5,028 s each on 32 vCPUs (AMD EPYC, Intel Xeon).", "r²SCAN+rVV10 single point of a partly opened cut, in VASP (40 atoms): 865 s on 32 vCPUs (Intel Xeon).", "r²SCAN phonons and stiffness of the unstrained crystal, in VASP (32 atoms): 8,382 s on 32 vCPUs (AMD EPYC)."]}